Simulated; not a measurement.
{"formula": "Mn3Fe8Si5", "space_group": "Pm-3m", "property": "vacancy", "of": {"defect": "Mn vacancy", "ends_as": "Fe on Mn's site beside a vacancy of Fe", "charge": 0}, "method": {"name": "r²SCAN supercell, relaxed in a fixed cell", "program": "dft", "known_error": "In 25 pure metals the vacancy's energy was 0.3 eV from the measured one on average and up to 1.1 eV off; no alloy or metallic compound was checked, and of magnetic compounds only two oxides, whose O vacancies were 0.3 and 0.9 eV too high."}, "notes": ["It is in an antiferromagnetic supercell of 128 atoms that repeats every 11.1 Å.", "In the compound the chemical potential of Mn is at most its element's, and wherever it is lower, the vacancy costs less by as much.", "The remaining notes are on the crystal's structure and ground state.", "r²SCAN puts the magnetic metals Cr, Fe and Co too low in energy beside many of their compounds, so one that has been made can seem unstable, most of all where that element is among its competing phases.", "r²SCAN can give a metal moments that are too large, or that the real one lacks, and can choose the wrong order."], "caution": "The crystal's structure or ground state is in some doubt; see the notes after the results.", "structure": {"cell": {"a": 5.539}, "sites": [["Mn", "3c", 0, 0.5, 0.5], ["Fe", "8g", 0.2459, 0.2459, 0.2459], ["Si", "1a", 0, 0, 0], ["Si", "1b", 0.5, 0.5, 0.5], ["Si", "3d", 0.5, 0, 0]], "relaxed_in": "r²SCAN", "starting_structure": "a calculated one, made by putting other elements into a structure from the Materials Project or the Crystallography Open Database and relaxing it with the learned potential PET-OMat"}, "values": {"formation_energy_with_its_atom_put_in_its_element_eV": 1.35, "the_same_with_no_atom_moved_eV": 2.17, "element_as": "antiferromagnetic δ-Mn (space group Im-3m, lower in r²SCAN than its usual form)", "change_of_net_moment_muB": 7.3}, "ground_state": {"method": "r²SCAN", "program": "dft", "energy_above_hull_meV_per_atom": 86, "magnetic_order": "antiferromagnetic"}, "notes_on_the_results": {"notes": ["Relaxing moves the nearest atoms: 8 Fe by up to 2.25 Å inwards; 6 Si by under 0.01 Å on average. One Fe atom moves into the empty site and leaves its own, so the defect is an antisite beside a vacancy of Fe. The distances that shorten by 0.4 Å or more, to under 3.6 Å, are 2 Fe–Fe from 2.80 to 2.37 Å, 3 Fe–Fe from 3.94 to 2.44 Å, 1 Fe–Fe from 4.80 to 2.50 Å and 3 Fe–Si from 4.59 to 2.86 Å.", "A learned potential (PET-OMat) gave DFT its first guess. It also pushed the atoms around this vacancy to look for other minima, and the lowest that it reached in that way led DFT to the form that counts. Such a search can miss a still lower one. Also relaxed: the same site from its first guess, 0.63 eV higher (its largest move is Si's 0.04 Å). That comparison is only on the relaxation's coarser k-points.", "The remaining notes are on the crystal's structure and ground state.", "In its magnetic order, a distortion shifts atoms by up to 0.02 Å, which is averaged out in the structure that is given."]}, "run_times": {"this_property": ["Choice of a supercell: 2 s on 16 vCPUs (AMD EPYC).", "The learned potential PET-OMat, relaxations of a supercell with a vacancy (127 atoms, 1 defect position): 65 s on 16 vCPUs (AMD EPYC).", "r²SCAN relaxation in a fixed cell, 3 runs (3×3×3 k-mesh, spin-polarised): from 3.6 min (127 atoms, 4 steps) to 13 min (127 atoms, 5 steps) on 16 vCPUs (Intel Xeon), summing to 25 min.", "r²SCAN single point, 2 runs (32 atoms, spin-polarised): 45 s (108 k-points) and 1.7 min (432 k-points) on 4 vCPUs (AMD EPYC).", "r²SCAN single point, 2 runs (127 atoms, spin-polarised): 16 min (3×3×3 k-mesh) and 38 min (108 k-points) on 16 vCPUs (Intel Xeon).", "Together these used 21 vCPU-hours.", "Its runs, timed or not, include those on the perfect crystal, but not any shared ones behind its element's energy."]}}